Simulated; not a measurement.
{"material": "Be(0001) on TiSi₂(001) (C49 structure)", "family": "metal films on ceramics with which they would react", "design": {"metal": "Be(0001)", "substrate": "C49-TiSi2(001)"}, "interface": "Be(0001) on TiSi₂(001) (C49 structure)", "metal_structure": "hcp", "model": "A clean film on a clean face, at 0 K. It is strained to a common cell with at least six of its atoms to a layer, and never to a smaller one or a multiple of that, even where the two lattices match, so it usually meets the face at many different sites. The work of adhesion is the work to part them, or twice the metal's surface energy if that is less. The contact angle follows from it by the Young–Dupré equation.", "method": "r²SCAN+rVV10 with PAW at 450 eV, in the DFT code. The learned potential PET-MAD searched for the face's reconstruction and the film's placing, and DFT relaxed the lowest that it found, with the ceramic's lower half held and the film's outer layers rigid. There is no dipole correction. Each material's crystal and surface energy, and an insulator's band edges, were calculated once beforehand, and aren't among this design's timed runs.", "check_against_measurements": {"summary": "This method failed its check. On 45 pairs that would react, changes in the work of adhesion were 1.3 J/m² from those of liquid drops, mostly read at second hand, where 0.45 was allowed and predicting none gives 0.94. Under half of the large changes had the right sign. The drops' works were divided by 0.78, for temperature. A real drop lies on the products of its reaction, while this film lies on the unreacted crystal. The angle was not scored, and the height and any barrier are unchecked.", "properties": {}}, "caution": "Some of these results are doubtful; see the notes after them.", "work_of_adhesion_J_per_m2": 2.52, "work_to_part_J_per_m2": 2.52, "work_to_part_before_sides_relax_J_per_m2": 3.16, "work_to_part_by_PET_MAD_J_per_m2": 2.25, "given_back_as_sides_relax_J_per_m2": {"film": 0.51, "ceramic": 0.12}, "contact_angle_degrees": 75, "metal_surface_energy_J_per_m2": 1.99, "ceramic_surface_energy_mean_of_both_faces_J_per_m2": 1.88, "first_layer_above_highest_ceramic_atom_angstrom": 1.81, "first_layer_to_nearest_ceramic_atom": {"Be–Ti": {"least_angstrom": 2.4, "mean_angstrom": 3.0, "film_atoms": 16, "film_atoms_near_the_least": 8, "near_means_within_angstrom": 0.35}, "Be–Si": {"least_angstrom": 2.19, "mean_angstrom": 2.45, "film_atoms": 16, "film_atoms_near_the_least": 13, "near_means_within_angstrom": 0.35}}, "in_the_top_angstrom_of_a_cell_of_the_bare_face": "2 Si and 1 Ti", "area_angstrom2": 71.1, "film_principal_strains": [0.0621, -0.0536], "angle_as_laid_between_film_shortest_in_plane_bond_and_face_shortest_repeat_degrees": 10.3, "k_mesh": [3, 3, 1], "crystals": ["TiSi₂ is indexed in Cmcm, with a = 3.521 Å, b = 13.469 Å, c = 3.562 Å, as DFT relaxed it. It started from the Materials Project's entry mp-1077503, which PET-MAD relaxed first."], "structure_relaxed_by_PET_MAD": {"cell_angstrom": [[-7.852, -3.407, 0.0], [5.179, -6.814, 0.0], [0.0, 0.0, 27.469]], "elements": ["Ti", "Ti", "Ti", "Si", "Si", "Si", "Si", "Si", "Si", "Ti", "Ti", "Ti", "Si", "Si", "Si", "Si", "Si", "Si", "Ti", "Ti", "Ti", "Si", "Si", "Si", "Si", "Si", "Si", "Ti", "Ti", "Ti", "Si", "Si", "Si", "Si", "Si", "Si", "Ti", "Ti", "Ti", "Si", "Si", "Si", "Si", "Si", "Si", "Ti", "Ti", "Ti", "Si", "Si", "Si", "Si", "Si", "Si", "Be", "Be", "Be", "Be", "Be", "Be", "Be", "Be", "Be", "Be", "Be", "Be", "Be", "Be", "Be", "Be", "Be", "Be", "Be", "Be", "Be", "Be", "Be", "Be", "Be", "Be", "Be", "Be", "Be", "Be", "Be", "Be", "Be", "Be", "Be", "Be", "Be", "Be", "Be", "Be", "Be", "Be", "Be", "Be", "Be", "Be", "Be", "Be", "Be", "Be", "Be", "Be", "Be", "Be", "Be", "Be", "Be", "Be", "Be", "Be", "Be", "Be", "Be", "Be"], "positions_angstrom": [[-3.101, -6.47, 5.693], [-2.21, -3.063, 5.693], [3.86, -6.47, 5.693], [0.155, -1.861, 5.5], [-1.626, -8.675, 5.5], [-0.735, -5.268, 5.5], [-4.594, -4.26, 5.622], [1.476, -7.667, 5.622], [2.367, -4.26, 5.622], [-6.545, -3.749, 7.372], [-0.475, -7.156, 7.372], [0.416, -3.749, 7.372], [-2.084, -4.915, 7.392], [-1.193, -1.508, 7.392], [-2.975, -8.322, 7.392], [-5.048, -5.961, 7.321], [-4.157, -2.554, 7.321], [1.913, -5.961, 7.321], [-3.123, -6.463, 9.174], [-2.233, -3.056, 9.174], [3.837, -6.463, 9.174], [0.318, -1.903, 9.174], [-1.464, -8.717, 9.174], [-0.573, -5.31, 9.174], [-4.599, -4.257, 9.174], [1.472, -7.664, 9.174], [2.362, -4.257, 9.174], [-6.495, -3.742, 10.935], [-0.436, -7.176, 10.943], [0.443, -3.764, 10.922], [-2.112, -4.902, 10.943], [-1.25, -1.495, 10.932], [-3.007, -8.312, 10.922], [-5.043, -5.959, 10.919], [-4.128, -2.546, 10.966], [1.914, -5.97, 10.937], [-3.132, -6.467, 12.665], [-2.205, -3.058, 12.719], [3.829, -6.444, 12.655], [0.284, -1.876, 12.673], [-1.564, -8.678, 12.752], [-0.604, -5.337, 12.718], [-4.577, -4.279, 12.733], [1.489, -7.643, 12.796], [2.336, -4.247, 12.69], [-6.504, -3.771, 14.346], [-0.47, -7.173, 14.514], [0.403, -3.718, 14.34], [-2.014, -5.074, 14.68], [-0.985, -1.354, 14.659], [-3.185, -8.246, 14.551], [-4.983, -6.034, 14.471], [-4.182, -2.592, 14.438], [1.984, -5.849, 14.533], [-3.807, -4.602, 16.409], [-5.976, -5.441, 16.437], [-4.152, -6.914, 16.525], [-2.276, -8.459, 16.543], [-0.55, -9.895, 16.62], [-8.034, -6.311, 16.624], [-6.167, -7.727, 16.508], [-4.358, -9.241, 16.467], [-2.534, -10.733, 16.588], [-10.03, -6.45, 15.49], [-8.121, -8.635, 16.43], [-6.358, -10.095, 16.564], [-4.568, -11.498, 16.705], [-9.964, -9.67, 16.633], [-8.234, -10.991, 16.869], [-6.512, -12.319, 16.612], [-5.247, -4.343, 18.365], [-7.239, -5.16, 18.352], [-5.458, -6.63, 18.334], [-3.666, -8.11, 18.358], [-1.864, -9.618, 18.404], [-9.212, -5.982, 18.416], [-7.439, -7.482, 18.397], [-5.638, -8.936, 18.35], [-3.841, -10.421, 18.373], [-11.16, -6.855, 18.376], [-9.382, -8.311, 18.336], [-7.613, -9.765, 18.428], [-5.834, -11.292, 18.393], [-3.47, -5.776, 18.334], [-1.701, -7.304, 18.462], [-7.746, -12.246, 18.429], [-3.989, -4.561, 20.184], [-5.952, -5.413, 20.184], [-4.166, -6.903, 20.184], [-2.381, -8.394, 20.184], [-0.595, -9.884, 20.184], [-7.915, -6.264, 20.184], [-6.129, -7.755, 20.184], [-4.344, -9.245, 20.184], [-2.558, -10.736, 20.184], [-9.878, -7.116, 20.184], [-8.092, -8.607, 20.184], [-6.306, -10.097, 20.184], [-4.521, -11.588, 20.184], [-10.055, -9.458, 20.184], [-8.269, -10.949, 20.184], [-6.484, -12.439, 20.184], [-5.238, -4.348, 21.969], [-7.201, -5.2, 21.969], [-5.416, -6.69, 21.969], [-3.63, -8.181, 21.969], [-1.844, -9.671, 21.969], [-9.164, -6.051, 21.969], [-7.379, -7.542, 21.969], [-5.593, -9.032, 21.969], [-3.807, -10.523, 21.969], [-11.127, -6.903, 21.969], [-9.342, -8.394, 21.969], [-7.556, -9.884, 21.969], [-5.77, -11.375, 21.969], [-3.453, -5.838, 21.969], [-1.667, -7.329, 21.969], [-7.733, -12.226, 21.969]]}, "structure_relaxed_by_DFT": {"cell_angstrom": [[-7.852, -3.407, 0.0], [5.179, -6.814, 0.0], [0.0, 0.0, 27.469]], "elements": ["Ti", "Ti", "Ti", "Si", "Si", "Si", "Si", "Si", "Si", "Ti", "Ti", "Ti", "Si", "Si", "Si", "Si", "Si", "Si", "Ti", "Ti", "Ti", "Si", "Si", "Si", "Si", "Si", "Si", "Ti", "Ti", "Ti", "Si", "Si", "Si", "Si", "Si", "Si", "Ti", "Ti", "Ti", "Si", "Si", "Si", "Si", "Si", "Si", "Ti", "Ti", "Ti", "Si", "Si", "Si", "Si", "Si", "Si", "Be", "Be", "Be", "Be", "Be", "Be", "Be", "Be", "Be", "Be", "Be", "Be", "Be", "Be", "Be", "Be", "Be", "Be", "Be", "Be", "Be", "Be", "Be", "Be", "Be", "Be", "Be", "Be", "Be", "Be", "Be", "Be", "Be", "Be", "Be", "Be", "Be", "Be", "Be", "Be", "Be", "Be", "Be", "Be", "Be", "Be", "Be", "Be", "Be", "Be", "Be", "Be", "Be", "Be", "Be", "Be", "Be", "Be", "Be", "Be", "Be", "Be", "Be", "Be"], "positions_angstrom": [[-3.101, -6.47, 5.693], [-2.21, -3.063, 5.693], [3.86, -6.47, 5.693], [0.155, -1.861, 5.5], [-1.626, -8.675, 5.5], [-0.735, -5.268, 5.5], [-4.594, -4.26, 5.622], [1.476, -7.667, 5.622], [2.367, -4.26, 5.622], [-6.545, -3.749, 7.372], [-0.475, -7.156, 7.372], [0.416, -3.749, 7.372], [-2.084, -4.915, 7.392], [-1.193, -1.508, 7.392], [-2.975, -8.322, 7.392], [-5.048, -5.961, 7.321], [-4.157, -2.554, 7.321], [1.913, -5.961, 7.321], [-3.123, -6.463, 9.174], [-2.233, -3.056, 9.174], [3.837, -6.463, 9.174], [0.318, -1.903, 9.174], [-1.464, -8.717, 9.174], [-0.573, -5.31, 9.174], [-4.599, -4.257, 9.174], [1.472, -7.664, 9.174], [2.362, -4.257, 9.174], [-6.51, -3.748, 10.966], [-0.447, -7.163, 10.97], [0.43, -3.756, 10.942], [-2.088, -4.908, 10.958], [-1.215, -1.498, 10.95], [-2.983, -8.317, 10.936], [-5.037, -5.96, 10.936], [-4.126, -2.55, 10.971], [1.921, -5.966, 10.95], [-3.113, -6.481, 12.694], [-2.193, -3.051, 12.745], [3.842, -6.437, 12.696], [0.302, -1.889, 12.709], [-1.531, -8.688, 12.763], [-0.604, -5.327, 12.752], [-4.552, -4.289, 12.762], [1.496, -7.638, 12.801], [2.328, -4.246, 12.724], [-6.489, -3.783, 14.384], [-0.463, -7.177, 14.537], [0.38, -3.718, 14.393], [-2.041, -5.086, 14.715], [-0.98, -1.353, 14.662], [-3.133, -8.254, 14.568], [-4.958, -6.018, 14.503], [-4.182, -2.571, 14.439], [1.966, -5.876, 14.559], [-3.782, -4.621, 16.438], [-5.994, -5.432, 16.456], [-4.15, -6.932, 16.569], [-2.257, -8.486, 16.559], [-0.538, -9.91, 16.654], [-8.051, -6.334, 16.636], [-6.167, -7.747, 16.534], [-4.368, -9.245, 16.53], [-2.552, -10.734, 16.6], [-10.035, -6.422, 15.436], [-8.105, -8.661, 16.454], [-6.353, -10.12, 16.592], [-4.57, -11.496, 16.711], [-9.946, -9.709, 16.667], [-8.219, -11.022, 16.896], [-6.49, -12.331, 16.628], [-5.254, -4.357, 18.399], [-7.251, -5.162, 18.376], [-5.468, -6.626, 18.359], [-3.667, -8.107, 18.398], [-1.856, -9.632, 18.428], [-9.219, -5.99, 18.443], [-7.457, -7.482, 18.429], [-5.647, -8.919, 18.371], [-3.844, -10.427, 18.404], [-11.161, -6.871, 18.408], [-9.39, -8.306, 18.356], [-7.632, -9.746, 18.445], [-5.838, -11.3, 18.411], [-3.465, -5.78, 18.368], [-1.694, -7.303, 18.498], [-7.735, -12.276, 18.457], [-3.99, -4.564, 20.22], [-5.953, -5.416, 20.22], [-4.167, -6.907, 20.22], [-2.382, -8.397, 20.22], [-0.596, -9.888, 20.22], [-7.916, -6.268, 20.22], [-6.13, -7.758, 20.22], [-4.344, -9.249, 20.22], [-2.559, -10.74, 20.22], [-9.878, -7.12, 20.22], [-8.093, -8.61, 20.22], [-6.307, -10.101, 20.22], [-4.522, -11.591, 20.22], [-10.056, -9.462, 20.22], [-8.27, -10.952, 20.22], [-6.485, -12.443, 20.22], [-5.239, -4.352, 22.005], [-7.202, -5.203, 22.005], [-5.417, -6.694, 22.005], [-3.631, -8.184, 22.005], [-1.845, -9.675, 22.005], [-9.165, -6.055, 22.005], [-7.38, -7.546, 22.005], [-5.594, -9.036, 22.005], [-3.808, -10.527, 22.005], [-11.128, -6.907, 22.005], [-9.342, -8.397, 22.005], [-7.557, -9.888, 22.005], [-5.771, -11.378, 22.005], [-3.454, -5.842, 22.005], [-1.668, -7.333, 22.005], [-7.734, -12.23, 22.005]]}, "notes_on_the_results": {"warnings": ["The first layer has been pulled out of shape. For 1 of its 16 Be, the nearest atom of the film's other layers is 3.15 Å away, against 2.19 Å as it was laid. Parting the film just behind that layer wasn't calculated.", "By PET-MAD's energies of known phases, these two would react, by 0.03 eV an atom. This is their contact before any new phase has grown."]}, "run_times": ["search of a film's placings with PET-MAD (118 atoms): 98 s on 16 vCPUs (Intel Xeon).", "r²SCAN+rVV10 relaxation of a slab, 5 runs (54 to 118 atoms): 47 to 342 s each on 16 vCPUs (Intel Xeon)."]}